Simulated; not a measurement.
{"formula": "Cs2RbF3", "space_group": "I4/mmm", "property": "relaxed structure and formation energy", "method": {"name": "r²SCAN", "program": "dft", "known_error": "On oxides and halides in our tests, it missed measured formation enthalpies by 0.07 eV per atom and volumes by 1% on average. Its competing phases and elements may have used any of our builds. Put on one zero, their energies agreed within 0.13 meV per atom in nine of ten, but about one magnetic run in fifty ended in another state."}, "notes": ["A learned potential took the relaxation's first steps, and DFT finished it. No distortion of lower symmetry was looked for, except any that an order of spins or orbitals brings, so the crystal may be unstable against one.", "The hull is built from a list of measured and predicted phases of these elements, in the same method. Most of those were relaxed by a learned potential and then loosely by DFT, which in a few left the potential's cell as it was.", "A label such as F1 counts that element's sites, in the structure's order.", "The formation energy is relative to bcc Cs, bcc Rb and F₂ molecules.", "The gap of a halide in r²SCAN is typically 25 to 35% too narrow, by our tests."], "structure": {"cell": {"a": 4.175, "c": 17.682}, "sites": [["Cs", "4e", 0, 0, 0.3346], ["Rb", "2a", 0, 0, 0], ["F", "2b", 0, 0, 0.5], ["F", "4e", 0, 0, 0.1591]], "relaxed_in": "r²SCAN", "before_relaxation": {"source": "a calculated one, made by putting other elements into a structure from the Materials Project or the Crystallography Open Database and relaxing it with the learned potential PET-OMat", "space_group": "I4/mmm", "cell": {"a": 4.248, "c": 18.003}, "sites": [["Cs", "4e", 0, 0, 0.3353], ["Rb", "2a", 0, 0, 0], ["F", "2b", 0, 0, 0.5], ["F", "4e", 0, 0, 0.1597]]}}, "values": {"formation_energy_eV_per_atom": -2.851, "energy_above_hull_meV_per_atom": 10, "cohesive_energy_eV_per_atom": 3.64, "band_gap_eV": 6.06, "gap_is_direct": false, "least_direct_gap_eV": 6.29, "density_g_per_cm3": 4.4, "volume_Å3_per_atom": 25.68, "magnetic_order": "none", "dimensions_of_bonding": 3, "is_polar": false, "nearest_neighbours_Å": {"Rb–F": 2.81, "Cs–F": 2.92}, "neighbours": {"Cs": "6 F (1 at 2.92, 4 at 2.95 and 1 at 3.10 Å) [CsF₆ octahedron]", "Rb": "6 F (2 at 2.81 and 4 at 2.95 Å) [RbF₆ octahedron]", "F1": "2 Cs at 2.92 Å and 4 Rb at 2.95 Å", "F2": "1 Rb at 2.81 Å and 5 Cs (4 at 2.95 and 1 at 3.10 Å)"}, "lowest_mixture_of_other_formulas": [{"formula": "CsF", "space_group": "Fm-3m", "share_of_atoms": 0.667, "formation_energy_eV_per_atom": -2.856, "structure_is_from": "the Materials Project"}, {"formula": "RbF", "space_group": "Fm-3m", "share_of_atoms": 0.333, "formation_energy_eV_per_atom": -2.87, "structure_is_from": "the Materials Project"}], "energy_above_that_mixture_meV_per_atom": 10}, "notes_on_the_results": {"notes": ["Another structure of this formula, one from Alexandria in space group Immm, lies 4 meV per atom below the crystal, which counts as a tie, and has nearly the same volume.", "No moments survive from a start with parallel spins.", "The band gap is indirect, from the zone-boundary point k = (0.5, 0.5, 0) to Γ. The least direct gap lies at Γ. Here k is in the reciprocal axes of the conventional cell."]}, "run_times": {"relaxation_and_ground_state": ["The learned potential PET-MAD, first guess at the structure, which DFT may not use (6 atoms): 12 s on 4 vCPUs (Intel Xeon).", "r²SCAN single point, 2 runs (6 atoms): 8 s (64 k-points, spin-polarised) and 9 s (243 k-points) on 4 vCPUs (Intel Xeon).", "r²SCAN relaxation (6 atoms, 64 k-points, 3 steps): 9 s on 4 vCPUs (Intel Xeon).", "r²SCAN single point with band energies, 2 runs (6 atoms, 64 k-points): 7 s (bands at 7 k-points) and 16 s (bands at 55 k-points) on 4 vCPUs (Intel Xeon).", "Together these used 4.1 vCPU-minutes."]}}